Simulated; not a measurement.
{"reaction": "V(NtBu)Et3 → V(NtBu)HEt2 + C2H4", "what": "β-Hydride elimination from Et in (tert-butylimido)triethylvanadium, in the gas", "ligands": {"NtBu": "tert-butylimido", "Et": "ethyl"}, "about": "Each species is calculated as one uncharged molecule in vacuum, in its lowest form found, whatever its form in a real solid, liquid or vapour. Molecules are chosen to fill series, and some have never been made.", "series": ["β-Hydride elimination from Et in M(NtBu)Et3, in the gas", "β-Hydride elimination from X in V(NtBu)X3, in the gas"], "method": {"program": "The DFT code, in Gaussian basis sets, with all electrons and scalar relativity (X2C).", "structures": "Shapes, conformers and spins were searched with the learned potential OrbMol-v2. The lowest few of each spin were then relaxed in PBE0-D3(BJ), which also gave the harmonic vibrations. That used x2c-TZVPPall on C and H, and the energies' basis on other atoms.", "energies": "Single points on those structures, each with a search for lower electronic states, in x2c-TZVPPall (quadruple zeta from K on) with added diffuse functions, and with no counterpoise correction. Open shells are unrestricted, and so is a singlet where that lowers it. Each species has the spin that is lowest in ωB97M-V, which is the main method. ωB97M(2) is a double hybrid.", "CCSD(T)": "On restricted Hartree–Fock orbitals, in x2c-TZVPPall, plus MP2's change on going to x2c-QZVPPall with added diffuse functions. Hf to Hg instead have cc-pwCVTZ-PP and cc-pwCVQZ-PP, with core potentials. The valence is correlated, with any shells just under it, and the rest is frozen. It isn't extrapolated to a complete basis.", "thermal_terms": "An ideal gas at 1 bar, of rigid rotors with PBE0-D3(BJ)'s unscaled harmonic vibrations. The entropy of modes under about 100 cm⁻¹ is damped by Grimme's formula. Only one conformer counts, so entropies and free energies of floppy molecules are rough. All the methods share these terms, and the spin–orbit shift.", "charges_and_bond_orders": "Intrinsic charges and spin populations come from the DFT code's own form of intrinsic atomic orbitals, and bond orders are Wiberg–Mayer indices in similar orbitals.", "spin_orbit_coupling": "Only degenerate radicals' first-order lowering is counted, from their PBE0 orbitals, or for a free atom from the DFT code's built-in PBE atom."}, "check_against_measurements": "This kind of step is unchecked, as the check had no such case. On 16 measured enthalpies of reductive elimination (of H2, CH4, SiH4 or a halogen, mostly from groups 13 and 14), ωB97M-V is off by a mean of 11 kJ/mol (3.7%), and passes the marks that were set beforehand.", "check_of_the_search": "Of 139 random reactions that were searched again, with 2.5 times the effort and other random starts, 0 of 263 species and 2 of 32 saddles came out over 4 kJ/mol lower. The largest fall in a barrier was 41 kJ/mol (13%). The reaction enthalpies moved by a mean of 0.1 kJ/mol (0.04%). That leaves out 1 whose repeat hadn't ended.", "products_less_reactants": {"enthalpy_at_298_K_kJ_per_mol": {"ωB97M-V": 124.3, "PBE0-D3(BJ)": 136.5, "r²SCAN-D4": 134.1, "ωB97M(2)": 113.3, "CCSD(T)": 111.2}, "agreement": "The 5 values agree on its sign. They span 25 kJ/mol, or 20% of ωB97M-V's.", "its_parts_kJ_per_mol": {"ωB97M-V electronic energy": 138.0, "spin–orbit shift": 0.0, "PBE0-D3(BJ) zero-point energy": -10.8, "heating to 298 K": -3.0}, "PBE0-D3(BJ)_entropy_at_298_K_J_per_mol_K": 123, "ωB97M-V_Gibbs_energy_at_1_bar_kJ_per_mol": {"298 K": 88, "500 K": 59, "700 K": 31}, "D3(BJ)_dispersion's_part_of_PBE0's_value_kJ_per_mol": 10.5}, "barrier": {"path": "One step, in the reactant's spin, in which a hydrogen moves from the ligand's β carbon to the centre, through a four-membered ring. No other mechanism was searched, and one may be faster.", "no_result": "The learned potential OrbMol-v2 found a saddle point, but neither PBE0-D3(BJ) nor ωB97M-V gave one from it that joins these reactants and products. That doesn't show that there is none."}, "species": [{"species": "V(NtBu)Et3", "name": "(tert-butylimido)triethylvanadium", "formula": "C10H24NV", "spin": "singlet", "starts_relaxed": {"by the learned potential": 48, "by DFT, until clearly higher": 2}, "in_PBE0-D3(BJ)": {"bonds_to_the_centre": [{"ligand": "NtBu", "count": 1, "distances_Å": {"V–N": 1.607}, "bond_order": 2.17, "relaxed_force_constant_N_per_m": 753, "ligand's_intrinsic_charge_e": -0.25}, {"ligand": "Et", "count": 3, "distances_Å": {"V–C": 2.011}, "bond_order": 0.85, "relaxed_force_constant_N_per_m": 191, "ligand's_intrinsic_charge_e": -0.31}], "angles_degrees": {"C–V–C": [113], "C–V–N": [106]}, "centre's_charge_e": {"intrinsic": 1.19, "Bader": 1.82}, "dipole_moment_D": 0.25, "highest_filled_level_eV": -6.83, "orbital_gap_eV": 5.72, "zero_point_energy_kJ_per_mol": 833.7, "entropy_at_298_K_J_per_mol_K": 589, "strongest_harmonic_infrared_bands_[cm⁻¹,km/mol]": [[1346, 298], [3025, 123], [3049, 77], [3117, 69], [3131, 68]], "atoms_Å": "V 0.000 0.000 0.000; C 3.475 -1.436 -0.621; C 2.987 -0.394 0.385; C 3.237 -0.879 1.812; C 3.694 0.941 0.151; N 1.581 -0.205 0.206; H 4.548 -1.603 -0.506; H 3.283 -1.099 -1.640; H 2.956 -2.383 -0.469; H 4.306 -1.030 1.982; H 2.721 -1.824 1.989; H 2.870 -0.147 2.532; H 3.331 1.690 0.855; H 3.503 1.299 -0.862; H 4.773 0.830 0.284; C -0.271 -3.059 0.382; C -0.867 -1.693 0.653; H 0.705 -3.156 0.861; H -0.121 -3.224 -0.687; H -0.903 -3.874 0.749; H -1.885 -1.606 0.236; H -0.954 -1.495 1.732; C -2.031 1.659 1.168; C -0.508 1.618 1.095; H -2.431 0.845 1.778; H -2.499 1.581 0.180; H -2.399 2.593 1.606; H -0.107 2.466 0.525; H -0.046 1.643 2.084; C 0.712 1.133 -2.784; C -0.255 0.294 -1.975; H 0.816 2.137 -2.367; H 0.398 1.248 -3.827; H 1.706 0.683 -2.787; H -0.306 -0.739 -2.349; H -1.280 0.698 -2.030"}}, {"species": "V(NtBu)HEt2", "name": "(tert-butylimido)diethylhydridovanadium", "formula": "C8H20NV", "spin": "singlet", "starts_relaxed": {"by the learned potential": 48, "by DFT, until clearly higher": 3}, "in_PBE0-D3(BJ)": {"bonds_to_the_centre": [{"ligand": "NtBu", "count": 1, "distances_Å": {"V–N": 1.608}, "bond_order": 2.19, "relaxed_force_constant_N_per_m": 737, "ligand's_intrinsic_charge_e": -0.23}, {"ligand": "H", "count": 1, "distances_Å": {"V–H": 1.666}, "bond_order": 0.71, "relaxed_force_constant_N_per_m": 166, "ligand's_intrinsic_charge_e": -0.31}, {"ligand": "Et", "count": 2, "distances_Å": {"V–C": 2.026}, "bond_order": 0.71, "relaxed_force_constant_N_per_m": 198, "ligand's_intrinsic_charge_e": -0.23}], "angles_degrees": {"C–V–C": [91], "C–V–H": [125], "C–V–N": [105], "H–V–N": [104]}, "centre's_charge_e": {"intrinsic": 1.0, "Bader": 1.71}, "dipole_moment_D": 0.64, "highest_filled_level_eV": -6.67, "orbital_gap_eV": 5.96, "zero_point_energy_kJ_per_mol": 688.7, "entropy_at_298_K_J_per_mol_K": 494, "strongest_harmonic_infrared_bands_[cm⁻¹,km/mol]": [[1340, 268], [1720, 285], [3049, 70], [3131, 66], [3138, 61]], "atoms_Å": "V 0.000 0.000 0.000; C -0.567 3.657 -1.174; C 0.609 2.687 -1.265; C 1.831 3.267 -0.553; C 0.941 2.387 -2.725; N 0.249 1.464 -0.615; H -0.819 3.850 -0.131; H -1.445 3.236 -1.666; H -0.318 4.605 -1.658; H 2.666 2.566 -0.600; H 2.137 4.203 -1.025; H 1.601 3.465 0.495; H 0.076 1.955 -3.231; H 1.766 1.677 -2.789; H 1.225 3.304 -3.248; H -1.150 0.253 1.179; C 1.659 -0.074 1.662; C 1.859 -0.734 0.332; H 1.748 -0.741 2.520; H 0.584 0.316 1.806; H 2.267 0.815 1.813; H 2.670 -0.347 -0.274; H 1.883 -1.822 0.372; C -1.676 -0.817 -1.427; C -0.239 -1.196 -1.618; H -1.855 -0.228 -0.453; H -2.353 -1.660 -1.280; H -2.067 -0.152 -2.194; H -0.020 -2.242 -1.409; H 0.218 -0.877 -2.547"}}, {"species": "C2H4", "name": "ethylene", "formula": "C2H4", "smiles": "C=C", "spin": "singlet"}], "run_times": ["search over shapes, conformers and spins, with the learned potential OrbMol-v2, 3 runs (6 to 36 atoms): 14 to 726 s each on 4 vCPUs (AMD EPYC).", "PBE0-D3(BJ) relaxations and vibrations, in the DFT code, 2 runs (30 to 36 atoms): 547 to 861 s each on 16 vCPUs (AMD EPYC, Intel Xeon).", "single points in four functionals, with PBE0's charges and bond orders, in the DFT code, 2 runs (30 to 36 atoms): 180 to 220 s each on 16 vCPUs (AMD EPYC).", "PBE0-D3(BJ) relaxations and vibrations, in the DFT code (6 atoms): 10 s on 4 vCPUs (AMD EPYC).", "single points in four functionals, with PBE0's charges and bond orders, in the DFT code (6 atoms): 17 s on 4 vCPUs (AMD EPYC).", "CCSD(T) in a triple-zeta basis, and MP2 in a quadruple-zeta one, in the DFT code, 2 runs (30 to 36 atoms): 47 to 75 s each on one H200.", "CCSD(T) in a triple-zeta basis, and MP2 in a quadruple-zeta one, in the DFT code (6 atoms): 5 s on 4 vCPUs (AMD EPYC).", "search for the saddle point, with the learned potential OrbMol-v2 (36 atoms): 1,414 s on 4 vCPUs (Intel Xeon).", "PBE0-D3(BJ) saddle search and vibrations, in the DFT code (36 atoms): 2,775 s on 16 vCPUs (AMD EPYC).", "ωB97M-V saddle search, relaxations and vibrations, in the DFT code (36 atoms): 967 s on 32 vCPUs (AMD EPYC)."]}